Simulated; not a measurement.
{"material": "amorphous Si₈₃Sr₁₇ oxynitride with 63% N", "family": "silicate glasses and oxynitrides", "design": {"base": "Si", "second": "Sr", "second_percent": 17, "third": null, "third_percent": 0, "fourth": null, "fourth_percent": 0, "nitrogen": 63}, "nominal_atomic_percent": {"N": 36.66, "O": 21.53, "Si": 34.7, "Sr": 7.11}, "method": "One cell of this glass, which learned potentials quenched from the melt and DFT then relaxed. One cell's values scatter about the glass's. Springs kept the hot anions from pairing. So fast a quench leaves more disorder than a real glass has, and the composition may really crystallise or unmix. VASP then calculated the cells in r²SCAN+rVV10 at one k-point, without spin. A cell counts as relaxed if no force is over 0.15 eV/Å. A learned potential proposes how the ions follow a strain or a field, and directions in which it slides are pinned. That can leave one cell's modulus a fifth too high. The moduli are Voigt's averages, an upper bound. Neighbours are counted within 1.32 times the cation's usual distance to its three nearest anions, and their means are over the cations. The mean bond length averages each kind of bond's median. The formation energy is from the elements' crystals and molecules, whose runs had their own cutoff and k-meshes, with no correction. The electrons' responses are plain r²SCAN's. The spectrum is of independent electrons on a finer mesh, with the empty bands raised by HSE06's shift. Tauc's line is fitted where α is 30,000 to 200,000 per cm, and no gap is given where it ends well below the cells' lowest transitions. The index is at 633 nm, from ε∞ in a finite field, with that spectrum's dispersion.", "check_against_measurements": {"summary": "Against measurements on dense films and bulk glasses of oxides and oxynitrides, this method's mean error, and its root-mean-square error in a change, were: density 1% low and 5% (45 cases); Young's modulus 18% low and 21% (29 cases); index 1% high and 3% (34 cases); dielectric constant κ 3% low and 37% (76 cases); Tauc gap 13% low and 23% (31 cases, and 1 with no value). Over amorphous materials of all sorts, they were 1% high and 2% for 50 bond lengths, and 1% high and 13% for 53 coordination numbers. No formation energy or thermal conductivity was compared.", "properties": {"density": {"bar": "met", "least_change_taken_as_resolved": "12%"}, "Young's modulus": {"bar": "missed, with an error in a change of 21% (23% among films), against a bar of 11% and 64% for predicting no change", "least_change_taken_as_resolved": "26%"}, "refractive index": {"bar": "missed, with an error in a change of 4.1% among films, against a bar of 3.5% and 19% for predicting no change", "least_change_taken_as_resolved": "7%"}, "dielectric constant κ": {"bar": "missed, with an error in a change of 37% (45% among films), against a bar of 15% and 90% for predicting no change", "least_change_taken_as_resolved": "45%"}, "Tauc gap": {"bar": "missed, with an error in a change of 23%, against a bar of 9% and 39% for predicting no change", "least_change_taken_as_resolved": "26%"}, "mean bond length": {"bar": "missed, with an error in a change of 2.7% among films, against a bar of 2% and 22% for predicting no change", "least_change_taken_as_resolved": "4%"}, "mean coordination number": {"bar": "missed, with an error in a change of 13% (15% among films), against a bar of 10% and 69% for predicting no change", "least_change_taken_as_resolved": "17%"}}}, "atoms_in_the_cell": {"N": 36, "O": 21, "Si": 34, "Sr": 7}, "density_g_per_cm3": 3.219, "youngs_modulus_gpa": 149.236, "mean_coordination": 4.463, "mean_bond_length_angstrom": 1.968, "formation_energy_ev_per_atom": -1.799, "static_dielectric_constant": 8.341, "refractive_index": 1.857, "tauc_gap_ev": 4.858, "bulk_modulus_gpa": 103.305, "shear_modulus_gpa": 59.257, "electronic_dielectric_constant": 3.363, "hse06_gap_between_levels_at_gamma_ev": 4.093, "failures": [], "structure_from_the_learned_potential": {"cubic_cell_side_angstrom": 10.757, "positions_angstrom": {"N": [[5.752, 6.432, 8.081], [8.615, 7.074, 10.466], [10.472, 7.549, 8.609], [10.232, 4.717, 10.005], [7.742, 6.104, 2.147], [0.676, 5.208, 6.604], [7.909, 3.352, 2.562], [6.815, 3.652, 8.103], [3.314, 7.732, 1.398], [5.952, 0.892, 8.444], [3.592, 9.41, 3.749], [10.344, 4.794, 2.05], [9.859, 2.049, 0.746], [0.87, 6.608, 0.318], [6.554, 9.169, 7.374], [7.856, 2.805, 10.491], [1.417, 5.975, 4.26], [1.861, 7.421, 6.92], [3.685, 2.422, 7.945], [6.333, 5.123, 10.479], [1.656, 9.551, 8.94], [2.586, 10.27, 1.201], [5.741, 7.843, 2.866], [4.142, 8.935, 7.896], [10.193, 2.293, 8.728], [5.023, 7.622, 5.496], [7.758, 7.38, 4.675], [9.785, 9.938, 10.167], [5.382, 9.854, 1.206], [4.819, 1.38, 2.147], [7.649, 0.642, 1.923], [0.534, 3.14, 4.416], [3.743, 0.627, 10.127], [5.917, 7.43, 0.111], [9.332, 5.104, 4.439], [3.538, 6.057, 9.868]], "O": [[6.052, 5.029, 5.796], [10.303, 10.58, 1.88], [1.076, 0.899, 10.543], [1.305, 9.023, 3.364], [9.93, 7.348, 6.005], [8.297, 1.425, 6.966], [5.19, 2.833, 10.22], [1.577, 0.657, 4.216], [8.204, 5.697, 6.931], [1.816, 3.975, 0.561], [5.826, 2.265, 6.076], [10.048, 10.269, 7.622], [2.94, 2.323, 5.484], [0.314, 1.474, 6.402], [3.546, 5.459, 6.071], [2.056, 9.814, 6.149], [4.431, 0.252, 6.328], [9.114, 0.126, 4.159], [8.375, 8.804, 2.493], [6.126, 10.164, 3.97], [4.632, 5.398, 3.62]], "Si": [[10.068, 6.513, 9.954], [6.788, 2.051, 7.404], [1.353, 1.959, 5.23], [4.182, 1.891, 6.444], [10.646, 9.309, 8.899], [5.276, 10.263, 7.529], [9.537, 3.057, 10.027], [2.485, 8.906, 7.493], [2.149, 9.923, 4.556], [5.131, 8.775, 4.173], [0.497, 4.876, 0.69], [2.647, 9.023, 2.346], [4.152, 0.3, 1.021], [8.813, 4.789, 2.708], [0.316, 4.774, 4.786], [5.07, 8.171, 1.356], [8.225, 2.225, 1.351], [7.338, 6.365, 0.455], [6.576, 3.612, 9.804], [9.954, 1.199, 7.565], [6.684, 5.189, 7.271], [2.081, 6.082, 5.804], [10.346, 0.434, 0.33], [5.402, 7.902, 7.179], [6.029, 0.2, 2.463], [7.395, 7.507, 3.092], [4.818, 5.864, 5.094], [2.559, 6.766, 0.203], [5.202, 6.272, 9.74], [0.26, 6.841, 7.145], [4.565, 1.742, 9.163], [8.699, 6.32, 5.484], [2.242, 10.577, 10.229], [8.879, 10.383, 2.672]], "Sr": [[8.455, 9.44, 5.877], [7.364, 9.436, 10.006], [1.305, 2.232, 2.142], [5.333, 3.899, 2.084], [1.773, 3.872, 8.656], [8.752, 2.452, 4.724], [10.59, 7.229, 2.784]]}}, "structure_relaxed_by_dft": {"cubic_cell_side_angstrom": 10.75, "positions_angstrom": {"N": [[5.746, 6.421, 8.079], [8.614, 7.075, 10.477], [10.452, 7.544, 8.603], [10.217, 4.718, 10.003], [7.735, 6.1, 2.151], [0.666, 5.211, 6.583], [7.904, 3.343, 2.571], [6.81, 3.648, 8.095], [3.315, 7.731, 1.401], [5.948, 0.892, 8.441], [3.587, 9.402, 3.765], [10.335, 4.794, 2.054], [9.862, 2.05, 0.744], [0.869, 6.6, 0.309], [6.556, 9.156, 7.376], [7.853, 2.807, 10.488], [1.423, 5.986, 4.248], [1.865, 7.403, 6.935], [3.683, 2.42, 7.935], [6.336, 5.119, 10.466], [1.654, 9.532, 8.94], [2.582, 10.266, 1.211], [5.736, 7.838, 2.871], [4.142, 8.931, 7.895], [10.196, 2.309, 8.711], [5.017, 7.609, 5.496], [7.752, 7.395, 4.683], [9.771, 9.925, 10.165], [5.376, 9.853, 1.214], [4.812, 1.386, 2.15], [7.649, 0.638, 1.916], [0.544, 3.142, 4.383], [3.735, 0.628, 10.123], [5.911, 7.426, 0.113], [9.326, 5.108, 4.431], [3.538, 6.042, 9.873]], "O": [[6.05, 5.021, 5.787], [10.301, 10.566, 1.88], [1.07, 0.894, 10.528], [1.302, 9.005, 3.374], [9.926, 7.357, 5.999], [8.292, 1.416, 6.961], [5.184, 2.833, 10.213], [1.574, 0.65, 4.211], [8.2, 5.701, 6.929], [1.812, 3.969, 0.556], [5.822, 2.258, 6.061], [10.054, 10.266, 7.617], [2.945, 2.324, 5.459], [0.306, 1.477, 6.377], [3.54, 5.441, 6.073], [2.033, 9.802, 6.159], [4.422, 0.249, 6.323], [9.115, 0.122, 4.159], [8.367, 8.799, 2.49], [6.125, 10.16, 3.967], [4.613, 5.397, 3.616]], "Si": [[10.064, 6.51, 9.952], [6.779, 2.047, 7.397], [1.354, 1.964, 5.21], [4.179, 1.892, 6.431], [10.635, 9.299, 8.896], [5.276, 10.254, 7.526], [9.534, 3.056, 10.017], [2.484, 8.892, 7.497], [2.147, 9.912, 4.564], [5.127, 8.767, 4.18], [0.489, 4.87, 0.694], [2.647, 9.018, 2.356], [4.147, 0.302, 1.024], [8.803, 4.784, 2.709], [0.322, 4.777, 4.757], [5.067, 8.168, 1.362], [8.224, 2.224, 1.354], [7.332, 6.36, 0.459], [6.575, 3.607, 9.799], [9.951, 1.203, 7.557], [6.68, 5.184, 7.268], [2.078, 6.076, 5.802], [10.337, 0.432, 0.332], [5.397, 7.893, 7.181], [6.027, 0.209, 2.467], [7.386, 7.504, 3.098], [4.811, 5.86, 5.095], [2.559, 6.765, 0.205], [5.2, 6.264, 9.737], [0.257, 6.836, 7.14], [4.556, 1.74, 9.158], [8.696, 6.323, 5.48], [2.24, 10.562, 10.227], [8.871, 10.376, 2.666]], "Sr": [[8.45, 9.446, 5.883], [7.355, 9.422, 9.993], [1.355, 2.207, 2.124], [5.313, 3.905, 2.072], [1.791, 3.885, 8.647], [8.783, 2.442, 4.727], [10.566, 7.241, 2.761]]}}, "run_times": ["melt and quench on the learned potential PET-MAD-S 1.6 (with VASP's single points, to correct its pressure), 6 runs (98 atoms): 2,588 to 6,222 s each on 4 vCPUs (AMD EPYC, Intel Xeon).", "r²SCAN+rVV10 relaxation in VASP, 6 runs (98 atoms): 203 to 602 s each on 16 vCPUs (AMD EPYC).", "r²SCAN response to a field in VASP, 4 runs (98 atoms): 977 to 1,237 s each on 16 vCPUs (AMD EPYC, Intel Xeon).", "r²SCAN+rVV10 force constants in VASP, 4 runs (98 atoms): 437 to 804 s each on 16 vCPUs (AMD EPYC, Intel Xeon).", "r²SCAN+rVV10 elastic constants in VASP, 6 runs (98 atoms): 571 to 799 s each on 16 vCPUs (AMD EPYC, Intel Xeon).", "HSE06 levels in VASP, 4 runs (98 atoms): 126 to 181 s each on 16 vCPUs (AMD EPYC).", "r²SCAN optical spectrum in VASP, 4 runs (98 atoms): 369 to 666 s each on 16 vCPUs (AMD EPYC, Intel Xeon)."]}